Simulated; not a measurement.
{"formula": "BaLa2TiN4", "space_group": "Cmcm", "property": "lattice thermal conductivity", "of": {"temperature_K": 300}, "method": {"name": "harmonic phonons by finite displacements in r²SCAN", "program": "Our DFT code for the forces and phonopy 4.13 for the interpolation, with our own scripts for the force constants and sums", "known_error": "In our tests of r²SCAN, 11 of 136 crystals with a measured structure had an imaginary mode, and in 7 crystals whose lowest mode was at 20i to 73i cm⁻¹, VASP's lay within 9 cm⁻¹ of it."}, "notes": ["The remaining notes are on the crystal's structure and ground state.", "The gap in r²SCAN is typically 20 to 30% too narrow, by our tests."], "caution": "Some of these results are doubtful; see the notes after them.", "structure": {"cell": {"a": 3.668, "b": 12.77, "c": 12.498}, "sites": [["Ba", "4c", 0, 0.1021, 0.25], ["La", "8f", 0, 0.3705, 0.0391], ["Ti", "4c", 0, 0.8266, 0.25], ["N", "4a", 0, 0, 0], ["N", "4c", 0, 0.3981, 0.25], ["N", "8f", 0, 0.2582, 0.6278]], "relaxed_in": "r²SCAN", "starting_structure": "a calculated one from the Alexandria database"}, "values": {"conductivity_W_per_m_K": null}, "ground_state": {"method": "r²SCAN", "program": "our DFT code", "energy_above_hull_meV_per_atom": 35, "magnetic_order": "none"}, "notes_on_the_results": {"notes": ["No conductivity was calculated, since the Boltzmann equation needs every phonon to be real.", "There are imaginary modes at 4 of the 6 wavevectors that were calculated. The lowest calculated mode is 57i cm⁻¹ at Γ. It has 53% of its kinetic energy on N, 35% on Ba and 11% on La, and moves the atoms mostly along c. N moves furthest. So the crystal would distort at 0 K, unless zero-point motion prevents it. Heat can make such a structure stable, which harmonic phonons can't show."]}, "run_times": {"this_property": ["Our DFT code, r²SCAN single point (16 atoms, 96 k-points): 24 s on 4 vCPUs (AMD EPYC).", "Our DFT code, r²SCAN single point, 70 runs: from 12 s (16 atoms, 96 k-points) to 55 s (32 atoms, 48 k-points) on 16 vCPUs (AMD EPYC), summing to 33 min.", "Our DFT code, r²SCAN DFPT permittivity and Born charges with their ground state (16 atoms, 80 k-points, further k-points of its own for the field's response): 35 s on 16 vCPUs (AMD EPYC).", "phonopy, phonon spectrum and thermal properties from given force constants (16 atoms): 4 s on 4 vCPUs (AMD EPYC).", "phonopy, phonon density of states from given force constants (16 atoms): 3 s on 4 vCPUs (AMD EPYC).", "Together these used 9.0 vCPU-hours."]}}